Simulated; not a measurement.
{"formula": "MgNi2In", "space_group": "P6_3/mmc", "property": "Bader charges", "method": {"name": "r²SCAN, with Bader's analysis of the density", "program": "our DFT code", "known_error": "In our tests on over 100 crystals, our DFT code's and VASP's mean charges of an element differed by 0.01 e in the median, and by about 0.3 e at most, in perchlorates, where our DFT code's match a calculation with all the electrons."}, "notes": ["A Bader charge is not an oxidation state: in a salt it's usually smaller, and in an alloy it also counts how the atoms share the space.", "Our own script averages the atoms' charges, and gives any maximum of the density on a bond between two like atoms of a non-metal or metalloid to those atoms.", "Electrons between the atoms, as in an electride, count as an atom's unless the density has a maximum there."], "caution": "The crystal's structure or ground state is in some doubt; see the notes after the results.", "structure": {"cell": {"a": 4.281, "c": 7.57}, "sites": [["Mg", "2a", 0, 0, 0], ["Ni", "4f", "1/3", "2/3", 0.5919], ["In", "2c", "1/3", "2/3", 0.25]], "relaxed_in": "r²SCAN", "starting_structure": "a calculated one from the Open Quantum Materials Database"}, "values": {"mean_charges_e": {"Mg": 1.57, "Ni": -0.82, "In": 0.08}, "mean_basin_volumes_Å3": {"Mg": 5.8, "Ni": 17.0, "In": 20.2}}, "ground_state": {"method": "r²SCAN", "program": "our DFT code", "energy_above_hull_meV_per_atom": 50, "magnetic_order": "none"}, "notes_on_the_results": {"notes": ["The remaining notes are on the crystal's structure and ground state.", "Another structure of this formula, one from the Materials Project in space group Fm-3m, lies 34 meV per atom below the crystal."]}, "run_times": {"this_property": ["Our DFT code, r²SCAN single point with Bader charges (8 atoms, 1,008 k-points): 13 s on 4 vCPUs (AMD EPYC)."]}}